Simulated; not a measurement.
{"formula": "SnNbF6", "space_group": "C2/m", "property": "band gap", "method": {"name": "HSE06, without phonons or spin–orbit coupling", "program": "dft", "known_error": "In our one test on a magnet of a 4d or 5d metal HSE06's gap was about 2 eV wider than the measured one, and in 44 magnetic insulators of 3d metals it missed by 0.7 eV on average."}, "notes": ["The least direct gap is taken within one spin.", "Spin–orbit coupling, which is left out, may change this gap.", "An atomic sphere holds only a third to three quarters of a 4d or 5d ion's spin.", "Coordinates of k are in the reciprocal axes of the conventional cell.", "The remaining notes are on the crystal's structure and ground state.", "r²SCAN can choose the wrong magnetic order, or give one to a crystal that really has none."], "caution": "The crystal's structure or ground state is in some doubt; see the notes after the results.", "structure": {"cell": {"a": 9.697, "b": 6.296, "c": 5.795, "beta": 121.13}, "sites": [["Sn", "2a", 0, 0, 0], ["Nb", "2d", 0, 0.5, 0.5], ["F", "4i", 0.2825, 0, 0.1632], ["F", "8j", 0.0557, 0.2699, 0.3298]], "relaxed_in": "r²SCAN", "starting_structure": "a calculated one from the Alexandria database"}, "values": {"band_gap_eV": 2.06, "gap_type": "indirect", "valence_top_at": "zone-boundary point k = (1, 0, 0)", "conduction_bottom_at": "zone-boundary point k = (1, 0, −0.5)", "least_direct_gap_eV": 2.26, "least_direct_gap_at": "zone-boundary point k = (1, 0, 0)", "band_gap_with_spin_orbit_eV": null, "sizes_of_the_largest_moments_within_atomic_spheres_μB": {"Nb": 0.5}}, "ground_state": {"method": "r²SCAN", "program": "dft", "energy_above_hull_meV_per_atom": 99, "band_gap_eV": 0.61, "band_gap_with_spin_orbit_eV": 0.59, "magnetic_order": "ferromagnetic", "kind_of_order_is_decided_in_this_method": false}, "notes_on_the_results": {"notes": ["Both edges belong to the majority spin.", "HSE06 with spin–orbit coupling isn't set up here for magnets. The change that the coupling makes in r²SCAN would leave a gap of 2.04 eV, but what it does to this partly filled shell there needn't hold in HSE06.", "The remaining notes are on the crystal's structure and ground state.", "The crystal's relaxation began in space group Fm-3m with 8 atoms in the primitive cell, and didn't keep that symmetry.", "The magnetic order is undecided, since the lowest states are too close to rank with confidence.", "The gap depends on the order: in r²SCAN and on the same k-points, another state, with opposed spins and no net moment, has a gap that is 0.16 eV wider."]}, "run_times": {"this_property": ["HSE06 single point with band energies (8 atoms, 48 k-points, bands at 3 k-points, spin-polarised): 21 s on 16 vCPUs (AMD EPYC)."]}}